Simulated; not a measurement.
{"formula": "NiCuAu6", "space_group": "I4/mmm", "property": "Mössbauer parameters", "of": {"nucleus": "197Au"}, "method": {"name": "r²SCAN", "program": "dft", "known_error": "Those of linear gold(I) were 11 to 38% too small, and those of square-planar gold(III) up to 1.9 mm/s off, most of all where the measured one is near zero."}, "notes": ["Spin–orbit coupling is left out, which can move the gradients at and beside Au. In our tests it moved some heavy elements' by next to nothing, and Bi's in Bi₂Se₃ by over half."], "caution": "Some of these results are doubtful; see the notes after them.", "values": {"sites": {"Au1": {"isomer_shift_mm_per_s": null, "quadrupole_splitting_mm_per_s": -0.03}, "Au2": {"isomer_shift_mm_per_s": null, "quadrupole_splitting_mm_per_s": -0.25, "Vzz_1e21_V_per_m2": -2.29, "asymmetry": 0.34, "Vzz_axis": "at right angles to c"}}}, "structure": {"cell": {"a": 4.167, "c": 14.637}, "sites": [["Ni", "2a", 0, 0, 0], ["Cu", "2b", 0, 0, 0.5], ["Au", "4e", 0, 0, 0.2491], ["Au", "8g", 0, 0.5, 0.1109]], "relaxed_in": "r²SCAN", "starting_structure": "a calculated one from the Alexandria database"}, "ground_state": {"method": "r²SCAN", "program": "dft", "energy_above_hull_meV_per_atom": 26, "magnetic_order": "none", "kind_of_order_is_decided_in_this_method": false}, "notes_on_the_results": {"notes": ["The parameters are for atoms at rest. Velocities are for the γ ray of 77.3 keV. The splitting has the sign of eQVzz, for the ground level's tabulated quadrupole moment Q of +547 mb (Stone, IAEA, INDC(NDS)-0833, 2021). A site's number counts its element's sites in the structure's order.", "At Au1 the isomer shift comes out as −0.75 mm/s.", "At Au1, a coarser mesh of k-points changes the quadrupole splitting by 0.01 mm/s.", "So its gradient, in 10²¹ V/m², isn't given as a value: Vzz = −0.27 along c and η = 0.", "At Au2 the isomer shift comes out as +0.65 mm/s.", "At Au2, a coarser mesh of k-points changes the quadrupole splitting by 0.01 mm/s.", "By Löwdin's projections in the DFT code, Au1's d orbitals hold 9.78 electrons, and dxy + dx²−y² − (dxz + dyz)/2 − dz² is 0.00, with z along the axis of Vzz; Au2's d orbitals hold 9.76 electrons, and dxy + dx²−y² − (dxz + dyz)/2 − dz² is +0.01, with z along the axis of Vzz. These counts move charge from anions to cations, so they compare only between sites with like neighbours, and to about 0.03 electron. A positive imbalance makes Vzz more positive, but uneven p orbitals, which aren't counted, often outweigh it.", "The isomer shift is against a source in Pt, from the density at the nucleus by a straight line that is fitted to the measured shifts of 12 sites. It misses those by nearly a fifth of their range, so the shift isn't given as a value.", "The remaining notes are on the crystal's structure and ground state.", "The magnetic order is undecided, since the lowest states are too close to rank with confidence."]}, "run_times": {"this_property": ["r²SCAN single point with electric field gradients (8 atoms, 3,087 k-points): 67 s on 4 vCPUs (Intel Xeon).", "r²SCAN single point with electric field gradients on a coarser k-mesh as a check (8 atoms, 1,728 k-points): 58 s on 4 vCPUs (Intel Xeon).", "r²SCAN single point (8 atoms, 800 k-points): 29 s on 4 vCPUs (AMD EPYC).", "Together these used 10 vCPU-minutes."]}}